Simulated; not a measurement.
{"material": "amorphous SiO₂/largely crystalline HfO₂ with an oxide layer of 75% W and 25% Lu", "family": "dipole layers between amorphous silica and largely crystalline hafnia", "design": {"dopant": "Lu", "codopant": "W", "share": 75}, "added_cations_1e14_per_cm2": {"Lu": 1.81, "W": 5.44}, "method": "Learned potentials made this structure. NEP89 quenched the two films, and PET-MAD relaxed them, and then, with every mass set to 25 u, melted the middle of the stack at 5000 K, held it at 3200 K for 4.5 ps, cooled it to 1400 K in 9 ps and then to 100 K, and relaxed it. r²SCAN at 500 eV (PAW, Γ point, dipole correction) then relaxed it for up to 12 steps, towards 0.12 eV/Å. Atoms tagged 0 stayed where the potentials put them, and those tagged 2 moved as one body. The undoped stacks' and crystalline oxides' values were calculated beforehand in the DFT code, with the same PAW files. A threshold shift is the vacuum step of a blank, which is the same stack with a layer of HfO₂, less this stack's.", "check_against_measurements": "This method missed its check: for six elements, differences between mean shifts were 0.32 V off, where 0.25 was allowed and predicting no change gives 0.44. That supports a large change's direction, and not its size. The other quantities are unchecked. No measured shift was compared for Lu. No measured shift was compared for W.", "limits": "There is no silicon channel, gate metal or fixed charge, and the layer was put at the interface by hand. The potentials have no explicit long-range electrostatics. PET-MAD's energies favour large dipoles more than r²SCAN's do, so it probably exaggerates differences between layers. The slab's free faces can set its gap. The melt's height is fixed by an assumed volume for each oxide, which the added thickness mostly repeats.", "note": "This is one small glass. Its step scatters from glass to glass by 0.6 to 1.2 V, depending on the layer, so only the mean of many is a prediction. A state's shares are as the DFT code divides it among the atoms, and another division would give other shares.", "zero_of_the_shifts": "The blank only adds HfO₂ to HfO₂, which should shift nothing, yet its vacuum step lies 0.26 ± 0.05 V from that of the stack with no layer, for an unknown cause. So the zero of these shifts is unsure by about that much, and those from the blank were mostly more negative than the measured ones. This layer's mean shift is negative from the blank and positive from the stack with no layer, so the calculation doesn't show which way it moves a threshold.", "threshold_shift_of_all_cells_V": {"mean": -0.038, "standard_error": 0.074, "cells": 126, "mean_from_the_stack_with_no_layer": 0.243}, "r2SCAN": {"vacuum_step_hafnia_less_silica_eV": -2.206, "slab_gap_eV": 1.987, "highest_filled_state_shares": {"O": 0.92, "Si": 0.03, "Hf": 0.0, "W": 0.0, "Lu": 0.04}, "lowest_empty_state_shares": {"O": 0.36, "Si": 0.0, "Hf": 0.02, "W": 0.62, "Lu": 0.0}, "threshold_shift_V": 0.977, "largest_force_left_eV_per_angstrom": 0.1, "dopants": {"Lu": {"effective_coordination_number": 5.65, "oxygen_bond_angstrom": 2.196, "share_of_its_oxygens_on_Si": 0.17, "share_of_its_oxygens_on_Hf": 0.58}, "W": {"effective_coordination_number": 4.21, "oxygen_bond_angstrom": 1.814, "share_of_its_oxygens_on_Si": 0.08, "share_of_its_oxygens_on_Hf": 0.52}}, "Si_O_Si_bridges": 46, "oxygens_on_one_Si": 4, "O_O_bonds": 0}, "structure_from_the_learned_potentials": {"cell_angstrom": [10.5, 10.5, 30.0], "elements": "O Si O O Si Si O O O O O Si O Si O Si O O Si O O O O Si Si O Si O Si O Si O O O Si Si O O Si O O O Si O Si O Si Si Si O O O Si Si O O O Si O O O O O O O Si O O O O O O O O O Hf Hf O O O O O O O O Hf O O O O O O O Hf O O O O O O Hf Hf O O O O Hf O Hf Hf O O O Hf Hf O O O O Hf O O O Hf O Hf O O O Hf Hf Hf O Hf O Hf O Hf Hf Hf Hf O O Hf O O W W O O O O W O O Lu O O O O O O Lu O W O W O W O O O O", "tags": "10000011001001100010110110111100101010111001000100110000111000100000101021221112222212211222121221111221111112211112122111212222222222111122111111111111111111111111111111111", "positions_angstrom": [[8.339, 9.496, 9.445], [5.124, 1.172, 6.041], [5.323, 3.706, 8.379], [8.865, 1.651, 5.744], [7.66, 2.62, 6.263], [10.136, 1.412, 6.714], [9.929, 2.802, 12.313], [3.774, 0.335, 10.134], [8.237, 4.099, 6.01], [4.528, 6.225, 8.385], [0.275, 7.918, 12.077], [8.641, 9.618, 7.871], [7.549, 8.554, 5.019], [2.973, 0.549, 12.921], [3.863, 3.033, 11.562], [0.167, 6.698, 8.405], [8.772, 8.165, 7.169], [3.753, 8.69, 8.846], [2.801, 9.923, 9.23], [9.89, 0.076, 7.592], [7.492, 3.856, 11.818], [9.191, 6.526, 16.251], [0.75, 8.021, 7.609], [9.6, 7.046, 11.361], [1.019, 9.301, 11.706], [2.434, 0.303, 7.904], [7.245, 8.741, 10.389], [8.143, 7.814, 11.386], [2.669, 3.873, 10.935], [3.372, 4.763, 9.809], [5.025, 7.752, 8.429], [9.002, 6.321, 5.2], [5.977, 1.726, 10.137], [10.246, 2.674, 7.742], [5.153, 0.525, 10.936], [6.013, 2.256, 8.576], [8.231, 3.702, 16.409], [3.163, 4.462, 6.981], [0.023, 2.836, 9.372], [1.816, 1.598, 12.382], [6.243, 9.825, 11.095], [3.552, 1.296, 5.66], [1.809, 5.321, 6.679], [2.404, 9.572, 12.54], [9.44, 5.14, 6.229], [1.423, 5.681, 8.232], [2.34, 0.419, 6.295], [9.038, 4.011, 11.549], [8.935, 7.883, 5.56], [7.305, 10.165, 7.146], [1.524, 9.445, 10.134], [9.513, 5.546, 11.952], [4.047, 4.688, 8.373], [1.264, 8.144, 6.06], [5.156, 1.198, 7.679], [0.493, 4.634, 5.959], [6.248, 7.844, 9.486], [0.252, 1.492, 11.783], [10.426, 1.418, 10.167], [9.471, 5.82, 7.706], [0.996, 1.225, 5.889], [10.416, 8.448, 5.156], [9.406, 3.85, 9.952], [2.024, 6.709, 5.813], [6.22, 2.295, 5.551], [6.49, 9.203, 6.098], [7.465, 2.416, 7.867], [5.609, 8.139, 6.953], [10.138, 7.048, 9.838], [2.268, 9.375, 5.772], [1.461, 3.285, 9.995], [5.518, 10.246, 5.363], [4.36, 5.062, 24.931], [8.16, 5.122, 20.895], [6.844, 10.311, 23.163], [8.319, 3.311, 24.55], [6.646, 5.0, 19.556], [5.178, 8.587, 21.261], [6.854, 1.377, 17.346], [1.594, 3.308, 23.164], [4.362, 8.56, 24.928], [6.841, 3.312, 23.168], [9.566, 3.32, 22.963], [4.362, 1.561, 24.928], [2.664, 10.335, 19.545], [5.729, 5.062, 23.458], [4.319, 10.313, 22.971], [7.359, 8.673, 17.274], [0.384, 3.962, 16.893], [1.594, 6.808, 23.167], [1.92, 1.556, 24.978], [9.614, 1.563, 24.916], [6.075, 5.121, 17.334], [0.48, 5.058, 23.45], [9.497, 1.344, 17.098], [7.174, 8.562, 24.979], [1.919, 5.056, 24.98], [8.203, 1.629, 20.964], [0.106, 5.099, 21.296], [0.419, 0.093, 15.166], [6.137, 3.159, 16.378], [0.484, 8.557, 23.447], [4.315, 6.813, 22.972], [10.485, 2.92, 19.21], [5.483, 1.546, 21.311], [2.306, 6.992, 13.948], [4.17, 10.44, 20.894], [7.84, 10.49, 15.265], [2.538, 3.66, 17.136], [0.484, 1.557, 23.447], [7.174, 1.56, 24.978], [9.675, 9.244, 17.12], [1.953, 9.206, 17.103], [9.266, 10.261, 20.814], [1.377, 8.803, 19.13], [1.92, 8.559, 24.978], [4.592, 5.363, 13.04], [6.843, 6.811, 23.168], [1.596, 10.308, 23.162], [9.459, 6.816, 20.846], [2.957, 4.988, 21.042], [3.114, 5.565, 17.772], [9.612, 5.063, 24.924], [9.412, 3.414, 20.884], [9.614, 8.56, 24.919], [8.32, 6.809, 24.551], [4.314, 3.316, 22.973], [9.567, 6.812, 22.962], [7.172, 5.061, 24.981], [3.065, 3.307, 24.557], [8.32, 10.309, 24.548], [5.731, 1.56, 23.456], [9.57, 10.312, 22.962], [3.066, 10.307, 24.554], [0.163, 10.445, 19.382], [6.708, 1.534, 19.595], [0.233, 1.635, 21.364], [4.011, 3.36, 20.824], [3.066, 6.807, 24.557], [5.732, 8.561, 23.456], [1.528, 1.546, 19.778], [2.938, 1.645, 21.241], [5.32, 6.555, 19.372], [3.999, 6.618, 20.938], [5.423, 10.471, 19.343], [4.255, 2.904, 16.771], [8.977, 7.557, 17.568], [4.633, 6.352, 17.146], [1.802, 1.559, 17.122], [2.676, 7.757, 20.083], [3.068, 0.517, 14.599], [7.909, 6.683, 18.855], [1.886, 0.148, 15.998], [4.803, 8.071, 17.44], [0.221, 8.539, 21.209], [5.624, 3.561, 12.582], [2.048, 4.79, 12.186], [6.006, 3.019, 14.539], [2.721, 3.075, 19.124], [8.162, 8.473, 20.835], [4.553, 0.762, 12.467], [5.525, 4.968, 21.315], [6.425, 8.56, 19.397], [8.128, 3.428, 18.956], [9.477, 3.093, 17.521], [2.483, 4.312, 15.117], [8.104, 10.451, 16.934], [7.985, 10.404, 19.106], [2.931, 5.421, 13.727], [5.564, 3.266, 19.363], [4.35, 6.211, 15.443], [10.424, 10.44, 12.145], [10.371, 7.285, 18.85]]}, "structure_after_r2SCAN": {"cell_angstrom": [10.5, 10.5, 30.0], "elements": "O Si O O Si Si O O O O O Si O Si O Si O O Si O O O O Si Si O Si O Si O Si O O O Si Si O O Si O O O Si O Si O Si Si Si O O O Si Si O O O Si O O O O O O O Si O O O O O O O O O Hf Hf O O O O O O O O Hf O O O O O O O Hf O O O O O O Hf Hf O O O O Hf O Hf Hf O O O Hf Hf O O O O Hf O O O Hf O Hf O O O Hf Hf Hf O Hf O Hf O Hf Hf Hf Hf O O Hf O O W W O O O O W O O Lu O O O O O O Lu O W O W O W O O O O", "tags": "10000011001001100010110110111100101010111001000100110000111000100000101021221112222212211222121221111221111112211112122111212222222222111122111111111111111111111111111111111", "positions_angstrom": [[8.344, 9.504, 9.447], [5.124, 1.172, 6.041], [5.323, 3.706, 8.379], [8.865, 1.651, 5.744], [7.66, 2.62, 6.263], [10.136, 1.412, 6.714], [9.908, 2.892, 12.332], [3.791, 0.343, 10.124], [8.237, 4.099, 6.01], [4.528, 6.225, 8.385], [0.223, 8.022, 12.059], [8.641, 9.618, 7.871], [7.549, 8.554, 5.019], [2.946, 0.671, 12.851], [3.831, 2.971, 11.511], [0.167, 6.698, 8.405], [8.772, 8.165, 7.169], [3.753, 8.69, 8.846], [2.81, 9.933, 9.225], [9.89, 0.076, 7.592], [7.561, 3.954, 11.575], [9.026, 7.02, 15.939], [0.75, 8.021, 7.609], [9.589, 7.11, 11.354], [0.983, 9.392, 11.701], [2.434, 0.303, 7.904], [7.238, 8.76, 10.38], [8.111, 7.827, 11.387], [2.656, 3.772, 10.812], [3.4, 4.769, 9.818], [5.025, 7.752, 8.429], [9.002, 6.321, 5.2], [5.974, 1.759, 10.149], [10.246, 2.674, 7.742], [5.157, 0.538, 10.94], [6.013, 2.256, 8.576], [8.018, 4.189, 16.109], [3.163, 4.462, 6.981], [0.08, 2.85, 9.33], [1.764, 1.686, 12.294], [6.257, 9.855, 11.089], [3.552, 1.296, 5.66], [1.809, 5.321, 6.679], [2.338, 9.691, 12.574], [9.44, 5.14, 6.229], [1.423, 5.681, 8.232], [2.34, 0.419, 6.295], [9.127, 4.122, 11.498], [8.935, 7.883, 5.56], [7.305, 10.165, 7.146], [1.52, 9.512, 10.142], [9.536, 5.633, 12.005], [4.047, 4.688, 8.373], [1.264, 8.144, 6.06], [5.156, 1.198, 7.679], [0.493, 4.634, 5.959], [6.24, 7.858, 9.489], [0.175, 1.558, 11.786], [10.308, 1.503, 10.188], [9.471, 5.82, 7.706], [0.996, 1.225, 5.889], [10.416, 8.448, 5.156], [9.667, 4.021, 9.952], [2.024, 6.709, 5.813], [6.22, 2.295, 5.551], [6.49, 9.203, 6.098], [7.465, 2.416, 7.867], [5.609, 8.139, 6.953], [10.129, 7.07, 9.834], [2.268, 9.375, 5.772], [1.624, 3.088, 9.765], [5.518, 10.246, 5.363], [4.061, 5.56, 24.626], [7.894, 5.649, 20.575], [6.545, 10.808, 22.858], [8.02, 3.809, 24.245], [6.39, 5.493, 19.238], [4.935, 9.083, 20.954], [6.63, 1.84, 17.034], [1.295, 3.805, 22.86], [4.063, 9.057, 24.623], [6.542, 3.81, 22.863], [9.267, 3.817, 22.658], [4.063, 2.058, 24.623], [2.394, 10.828, 19.251], [5.43, 5.56, 23.153], [4.02, 10.811, 22.666], [7.13, 9.183, 16.927], [0.214, 4.398, 16.587], [1.295, 7.305, 22.862], [1.621, 2.053, 24.673], [9.315, 2.061, 24.612], [5.858, 5.576, 17.05], [0.182, 5.556, 23.145], [9.289, 1.834, 16.816], [6.875, 9.06, 24.674], [1.62, 5.553, 24.675], [7.926, 2.131, 20.658], [-0.17, 5.59, 20.997], [0.292, 0.551, 14.909], [5.944, 3.617, 16.081], [0.185, 9.055, 23.142], [4.016, 7.311, 22.667], [10.244, 3.424, 18.915], [5.216, 2.015, 21.004], [2.201, 7.109, 13.464], [3.903, 10.918, 20.58], [7.683, 10.995, 14.953], [2.368, 4.082, 16.842], [0.185, 2.055, 23.142], [6.876, 2.058, 24.673], [9.456, 9.736, 16.84], [1.702, 9.581, 16.889], [8.988, 10.763, 20.506], [1.102, 9.285, 18.896], [1.621, 9.057, 24.673], [4.506, 5.526, 12.683], [6.544, 7.308, 22.863], [1.298, 10.806, 22.857], [9.193, 7.31, 20.548], [2.702, 5.491, 20.72], [2.902, 6.016, 17.396], [9.314, 5.561, 24.619], [9.142, 3.913, 20.565], [9.315, 9.057, 24.614], [8.021, 7.307, 24.246], [4.015, 3.814, 22.668], [9.268, 7.31, 22.658], [6.873, 5.558, 24.676], [2.766, 3.804, 24.252], [8.021, 10.807, 24.243], [5.432, 2.058, 23.151], [9.271, 10.809, 22.658], [2.767, 10.805, 24.249], [-0.103, 10.935, 19.101], [6.44, 2.01, 19.29], [-0.047, 2.136, 21.059], [3.748, 3.854, 20.518], [2.767, 7.305, 24.252], [5.433, 9.059, 23.151], [1.276, 2.042, 19.483], [2.677, 2.132, 20.95], [5.058, 7.041, 19.046], [3.756, 7.107, 20.629], [5.148, 10.957, 19.018], [4.092, 3.294, 16.558], [8.758, 8.049, 17.251], [4.431, 6.797, 16.781], [1.614, 1.985, 16.924], [2.43, 8.291, 19.858], [3.008, 0.79, 14.532], [7.639, 7.176, 18.48], [1.711, 0.55, 15.826], [4.603, 8.521, 17.073], [-0.049, 9.039, 20.919], [5.636, 3.762, 12.248], [1.913, 4.724, 11.96], [5.866, 3.364, 14.255], [2.484, 3.569, 18.852], [7.9, 8.95, 20.498], [4.543, 0.753, 12.457], [5.262, 5.468, 21.014], [6.15, 9.034, 19.047], [7.901, 3.943, 18.65], [9.271, 3.59, 17.207], [2.395, 4.554, 14.83], [7.879, 10.934, 16.627], [7.722, 10.886, 18.811], [2.844, 5.543, 13.361], [5.331, 3.751, 19.081], [4.228, 6.589, 15.076], [10.364, 10.51, 12.143], [10.122, 7.76, 18.564]]}, "run_times": ["melt and quench of 2 cells with the learned potential PET-MAD, 64 runs (173 atoms): 2,756 to 6,761 s each on 4 vCPUs (AMD EPYC, Intel Xeon).", "r²SCAN relaxation, 127 runs (173 atoms): 136 to 1,190 s each on 16 vCPUs (AMD EPYC, Intel Xeon).", "HSE06 single point, 4 runs (173 atoms): 491 to 932 s each on 16 vCPUs (AMD EPYC, Intel Xeon)."]}